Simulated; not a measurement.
{"formula": "La4Se7S", "space_group": "P1", "property": "quasiparticle band gap", "method": {"name": "G₀W₀ from r²SCAN, without phonons or spin–orbit coupling, but for the values that name the coupling", "program": "dft", "known_error": "In our tests on 44 semiconductors without heavy atoms, none an oxide, G₀W₀ from r²SCAN missed the measured band gap by 0.15 eV on average, and was more often too wide."}, "notes": ["For the gap with spin–orbit coupling, each band edge is moved as the coupling moves it in r²SCAN.", "The DFT code gives the quasiparticle levels, and our own scripts extrapolate them in plane waves and k-points and interpolate them onto a denser mesh of k-points.", "Coordinates of k are in the reciprocal axes of the conventional cell."], "structure": {"cell": {"a": 4.236, "b": 8.482, "c": 8.53, "alpha": 89.85, "beta": 89.99, "gamma": 89.98}, "sites": [["La", "1a", 0, 0, 0], ["La", "1a", 0.0504, 0.5001, 0.9901], ["La", "1a", 0.4929, 0.2509, 0.5527], ["La", "1a", 0.5628, 0.7401, 0.5527], ["Se", "1a", 0.0188, 0.9987, 0.6403], ["Se", "1a", 0.1042, 0.7542, 0.2766], ["Se", "1a", 0.459, 0.9887, 0.2742], ["Se", "1a", 0.5191, 0.2483, 0.9088], ["Se", "1a", 0.5349, 0.7473, 0.9086], ["Se", "1a", 0.5988, 0.49, 0.2709], ["Se", "1a", 0.9531, 0.2584, 0.277], ["S", "1a", 0.0377, 0.499, 0.6393]], "relaxed_in": "r²SCAN+rVV10", "starting_structure": "a calculated one from the Materials Project"}, "values": {"band_gap_eV": 0.76, "gap_type": "indirect", "valence_top_at": "zone-boundary point k = (0.5, 0.5, 0.5)", "conduction_bottom_at": "Γ", "least_direct_gap_eV": 1.55, "least_direct_gap_at": "Γ", "numerical_error_eV": 0.07, "quasiparticle_weight_at_valence_top": 0.76, "quasiparticle_weight_at_conduction_bottom": 0.79, "gap_between_the_same_states_in_r²SCAN_eV": 0.36, "gap_between_the_same_states_with_bare_exchange_eV": 5.3, "band_gap_with_spin_orbit_eV": 0.75, "least_direct_gap_with_spin_orbit_eV": 1.54}, "ground_state": {"method": "r²SCAN+rVV10", "program": "dft", "energy_above_hull_meV_per_atom": 4, "band_gap_eV": 0.32, "magnetic_order": "none"}, "notes_on_the_results": {"notes": ["G₀W₀ starts from r²SCAN without rVV10, whose gap on this structure is 0.36 eV.", "On 24 k-points, with the screening and the empty bands cut off at 100 eV, G₀W₀'s gap is an unconverged 0.46 eV. Extrapolating the mesh, from 8 and 24 points, changes that by +0.03 eV. Extrapolating the basis, by runs with harder PAW files and cutoffs of up to 260 eV on a coarser mesh, and by a remainder that is fitted to higher cutoffs in small cells, changes it by +0.27 eV. The numerical error is about ±0.07 eV, mostly from the basis.", "Spin–orbit coupling changes r²SCAN's gap by under 0.02 eV."]}, "run_times": {"this_property": ["G₀W₀@r²SCAN quasiparticle energies with their ground state, 4 runs (12 atoms): from 37 s (2 k-points, 777 bands, 100 eV screening cutoff) to 3.5 min (8 k-points, 777 bands, 100 eV screening cutoff) on 4 vCPUs (Intel Xeon), summing to 7.1 min.", "G₀W₀@r²SCAN quasiparticle energies with their ground state, 2 runs (12 atoms): 63 s (2 k-points, 2,999 bands, 260 eV screening cutoff) and 2.8 min (24 k-points, 777 bands, 100 eV screening cutoff) on 16 vCPUs (AMD EPYC).", "r²SCAN+rVV10 single point with band energies (12 atoms, 72 k-points, bands at 12 k-points): 56 s on 4 vCPUs (Intel Xeon Platinum 8488C).", "r²SCAN single point (12 atoms, 32 k-points): 3 s on one H100 GPU.", "r²SCAN single point (12 atoms, 126 k-points): 38 s on 4 vCPUs (Intel Xeon Gold 6455B).", "r²SCAN single point with band energies, 2 runs (12 atoms, 72 k-points): 3 s (bands at 8 k-points) and 4 s (bands at 249 k-points) on one H100 GPU.", "r²SCAN single point with band energies, 2 runs (12 atoms, 72 k-points): 70 s (bands at 15 k-points) and 71 s (bands at 32 k-points) on 4 vCPUs (Intel Xeon).", "r²SCAN+SOC single point with band energies (12 atoms, 60 k-points, with a search for the band edges over many further k-points): 33 s on 16 vCPUs (AMD EPYC).", "Together these used 1.9 vCPU-hours and 10 s of an H100."]}}